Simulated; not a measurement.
{"formula": "Ba3Ag3Sn8", "space_group": "C2/m", "property": "Mössbauer parameters", "of": {"nucleus": "119Sn"}, "method": {"name": "r²SCAN", "program": "dft", "known_error": "In our tests its isomer shifts missed 27 measured ones by 0.12 mm/s on average, and its splittings were typically a quarter off, and too large for tin(II)."}, "notes": ["The parameters are for atoms at rest. Velocities are for the γ ray of 23.87 keV. The splitting has the sign of eQVzz, for the excited level's tabulated quadrupole moment Q of −132 mb (Stone, IAEA, INDC(NDS)-0833, 2021). A site's number counts its element's sites in the structure's order.", "The isomer shift is against CaSnO₃ or SnO₂, from the density at the nucleus by a straight line that is fitted to the measured shifts of 27 sites. How well it ranks similar crystals hasn't been tested.", "Spin–orbit coupling is left out, which can move the gradients at and beside Sn. In our tests it moved some heavy elements' by next to nothing, and Bi's in Bi₂Se₃ by over half."], "values": {"sites": {"Sn1": {"isomer_shift_mm_per_s": 2.26, "quadrupole_splitting_mm_per_s": 1.47, "Vzz_1e21_V_per_m2": -17.5, "asymmetry": 0.26, "Vzz_axis": "at 63° to its shortest bond (to Ag)"}, "Sn2": {"isomer_shift_mm_per_s": 2.59, "quadrupole_splitting_mm_per_s": 1.26, "Vzz_1e21_V_per_m2": -15.2, "asymmetry": 0.18, "Vzz_axis": "along c"}, "Sn3": {"isomer_shift_mm_per_s": 2.15, "quadrupole_splitting_mm_per_s": 0.45, "Vzz_1e21_V_per_m2": -5.43, "asymmetry": 0.21, "Vzz_axis": "at 26° to its shortest bond (to Ag)"}, "Sn4": {"isomer_shift_mm_per_s": 2.61, "quadrupole_splitting_mm_per_s": 1.21, "Vzz_1e21_V_per_m2": -13.4, "asymmetry": 0.73, "Vzz_axis": "at 37° to its shortest bond (to Ag)"}}, "mean_isomer_shift_mm_per_s": 2.4}, "structure": {"cell": {"a": 18.099, "b": 5.066, "c": 10.755, "beta": 125.4}, "sites": [["Ba", "2a", 0, 0, 0], ["Ba", "4i", 0.3075, 0, 0.3122], ["Ag", "2c", 0, 0, 0.5], ["Ag", "4i", 0.3372, 0, 0.694], ["Sn", "4i", 0.1446, 0, 0.4207], ["Sn", "4i", 0.1508, 0, 0.8733], ["Sn", "4i", 0.348, 0, 0.9696], ["Sn", "4i", 0.4961, 0, 0.6953]], "relaxed_in": "r²SCAN", "starting_structure": "a calculated one from the Alexandria database"}, "ground_state": {"method": "r²SCAN", "program": "dft", "energy_above_hull_meV_per_atom": 88, "magnetic_order": "none"}, "notes_on_the_results": {"notes": ["By Löwdin's projections, Sn1's valence shell holds 1.53 s and 2.91 p electrons, of which the p orbital along the axis of Vzz holds 1.13 electrons, and the two across it 0.89 each on average; Sn2's valence shell holds 1.55 s and 2.51 p electrons, of which the p orbital along the axis of Vzz holds 0.97 electrons, and the two across it 0.77 each on average; Sn4's valence shell holds 1.59 s and 2.58 p electrons, of which the p orbital along the axis of Vzz holds 1.01 electrons, and the two across it 0.78 each on average. These counts move charge from anions to cations, so they compare only between sites with like neighbours, and to about 0.03 electron. In our tests such counts followed large changes of a gradient, but not always those of about 10%. In a few test crystals an s electron was worth about +3.6 mm/s of shift, and a p electron −0.4."]}, "run_times": {"this_property": ["r²SCAN single point with electric field gradients, 2 runs (14 atoms): 30 s (240 k-points) and 45 s (480 k-points) on 16 vCPUs (Intel Xeon).", "r²SCAN single point (14 atoms, 240 k-points): 35 s on 16 vCPUs (Intel Xeon).", "Together these used 29 vCPU-minutes."]}}